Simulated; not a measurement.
{"property": "binding energies and charge levels of a defect pair", "host": "fluorite CaF₂", "formula": "CaF2", "space_group": "Fm-3m", "defect": "Na on a site of Ca next to O on a site of F", "symbol": "Na_Ca–O_F", "method": "The defects' values and the gaps are calculated by DFT, and not measured. The main ones are the hybrid HSE06's, with PBE0's and r²SCAN's beside them where those were obtained. The program is the DFT code (and for some runs version 0.2.0), a plane-wave PAW code, at 420 eV, with one mean-value k-point in each supercell. In every functional the cell is held at r²SCAN's lattice, and the host's sites and the distances between them are r²SCAN's. At each charge r²SCAN relaxed many starts in the small cell (sites, bonds made or broken, spins and random moves), and the best of those in the main cell. HSE06 then relaxed the best few at the charges that might be stable, with further starts where a carrier might settle on one atom. PBE0, whose gap is wider, relaxed HSE06's lowest states again. Charged cells have Kumagai and Oba's correction (Phys. Rev. B 89, 195205), by our own code, with the static permittivity. Band edges are the perfect crystal's in the same functional, a hybrid's from a coarse mesh plus r²SCAN's change to a fine one, and they aren't shifted to the measured gap. As a check of the size, r²SCAN's lowest structures were relaxed again in the large cell. There is no spin–orbit coupling, dispersion term or vibrational energy. Each run's spin is collinear and fixed. Open shells with no net spin were tried only on dangling bonds in a covalent crystal, or where some moments had turned over by themselves. Holes on separate anions were mostly tried only with parallel spins, so their net spin is undecided.", "known_error": "Against 60 measured levels of pairs, most of them in Si and none a deep one in an oxide, this method's HSE06 missed by 0.09 eV on average and by at most 0.42, so close levels or spins may be in the wrong order, and 14 of the 60 came out metastable or at or beyond a band's edge. Against 18 measured binding energies HSE06 missed by 0.21 eV on average and by at most 0.74, nearly always binding too strongly. Other functionals' values weren't checked against measurements. Levels in wide-gap oxides and nitrides are probably less sure, since they move with the share of exact exchange. The large cell moved about 95% of r²SCAN's levels and bindings by 0.09 eV or less, though it tends to move a layered host's further. Searching 61 defects again, with three times the random moves, found a lower state in HSE06 for 5 of them, by 0.2 to 0.5 eV, and at 7 of 183 stable charges.", "definitions": "The two parts are nearest neighbours of their kinds of site, and an interstitial lies beside its partner or on an atom beside it. A binding energy is the separate parts' energy less the pair's, so it's positive where they attract. At a fixed charge the parts share it in the cheapest way that their counted states allow, which may leave a hole (h⁺) or an electron (e⁻) to the crystal. At a given Fermi level each has its own stable charge, and electrons come and go at that level. A neutral defect is the lowest of its neutral state and its charged ones with their carriers given to the crystal, at the band's edge or self-trapped. Each charge has the lowest sites, shape and spin that were found for it, so a level may join states on unlike sites. Levels are thermodynamic. Stable charges, structures and unlabelled values are HSE06's. A level at or just beyond an edge is of a localised state, and may lie inside the real gap, above all where HSE06's is too narrow. Another functional's values are for the same charges, from its own valence band, and may lie outside its own gap. They're left out where no such state was obtained in it, or its lowest isn't counted. A state isn't counted if a carrier has over 30% of its weight spread on the far half of the atoms, so shallow, hydrogen-like levels are missing, and such a donor or acceptor shows as charged across the gap. Nor is one in which the host breaks down at an extreme charge, by joining its anions with more holes than the parts bring or by further atoms leaving their sites, though most that have a milder charge's shape do count, as do most pairs with v_O at +2. Such states weren't searched in full. A state's energy is its cell's less the perfect cell's, with its electrons exchanged at the valence band's top and no reservoir for its atoms. Its nearest atoms are in Å from its middle. An atom's moment is the spin in its share of the cell, which can be a neighbour's dangling bond's. A small v is a vacancy.", "notes_with_values_in_HSE06_unless_they_name_another_method": ["Some of these results are doubtful; see the notes after them."], "band_gap_eV": {"HSE06": 9.45, "PBE0": 10.22, "r2SCAN": 8.03}, "binding_energies": {"at_fixed_charge": [{"reaction": "Na_Ca(0) + O_F(+2) → Na_Ca–O_F(+2)", "binding_eV": {"HSE06": 1.41, "PBE0": 1.41, "r2SCAN": 1.26, "r2SCAN_in_the_large_cell": 1.26}}, {"reaction": "Na_Ca(0) + O_F(+1) → Na_Ca–O_F(+1)", "binding_eV": {"HSE06": 1.5, "PBE0": 1.5, "r2SCAN": 1.37, "r2SCAN_in_the_large_cell": 1.37}}, {"reaction": "Na_Ca(-1) + O_F(+1) → Na_Ca–O_F(0)", "binding_eV": {"HSE06": 0.92, "PBE0": 0.92, "r2SCAN": 0.92, "r2SCAN_in_the_large_cell": 0.9}}, {"reaction": "Na_Ca(-1) + O_F(0) → Na_Ca–O_F(-1)", "binding_eV": {"HSE06": 0.11, "PBE0": 0.11, "r2SCAN": 0.09, "r2SCAN_in_the_large_cell": 0.08}}, {"reaction": "Na_Ca(-1) + O_F(-1) → Na_Ca–O_F(-2)", "binding_eV": {"HSE06": -0.95, "PBE0": -0.95, "r2SCAN": -0.94, "r2SCAN_in_the_large_cell": -0.94}}], "by_fermi_level_in_HSE06": [{"fermi_level": "the host's own trapped hole's", "reaction": "Na_Ca(+1) + O_F(+2) + e⁻ → Na_Ca–O_F(+2)", "binding_eV": {"HSE06": 1.13}}, {"fermi_level": "mid-gap", "reaction": "Na_Ca(-1) + O_F(-1) → Na_Ca–O_F(-1) + e⁻", "binding_eV": {"HSE06": -0.43}}, {"fermi_level": "the conduction band's bottom", "reaction": "Na_Ca(-1) + O_F(-1) → Na_Ca–O_F(-2)", "binding_eV": {"HSE06": -0.95}}], "between_neutral_defects_in_HSE06": {"binding_eV": {"HSE06": 1.9}, "with_their_carriers_in_the_crystal": []}, "further_apart_in_r2SCAN": {"charge": -2, "about": "Some pairings beyond nearest neighbours, on the nearest pair's kinds of site, each relaxed once at its spin, with no search. A negative energy means that it's bound more strongly.", "pairings": [{"sites_apart_Å": 4.51, "energy_above_the_nearest_pair_eV": {"r2SCAN": -0.53}}]}}, "stable_charges_in_HSE06": [2, 1, 0, -1, -2], "charge_transition_levels": [{"transition": "(+2/+1)", "above_valence_band_eV": {"HSE06": 0.78, "PBE0": 1.17, "r2SCAN": -0.2, "r2SCAN_in_the_large_cell": -0.16}, "below_conduction_band_in_HSE06_eV": 8.68}, {"transition": "(+1/0)", "above_valence_band_eV": {"HSE06": 1.78, "PBE0": 2.17, "r2SCAN": 0.8, "r2SCAN_in_the_large_cell": 0.8}, "below_conduction_band_in_HSE06_eV": 7.67}, {"transition": "(0/-1)", "above_valence_band_eV": {"HSE06": 2.99, "PBE0": 3.38, "r2SCAN": 1.79, "r2SCAN_in_the_large_cell": 1.78}, "below_conduction_band_in_HSE06_eV": 6.46}, {"transition": "(-1/-2)", "above_valence_band_eV": {"HSE06": 5.25, "PBE0": 5.67, "r2SCAN": 4.1, "r2SCAN_in_the_large_cell": 4.09}, "below_conduction_band_in_HSE06_eV": 4.2}], "parts_alone": {"Na_Ca": {"stable_charges_in_HSE06": [1, 0, -1], "charge_transition_levels": [{"transition": "(+1/0)", "above_valence_band_eV": {"HSE06": 0.68, "PBE0": 1.07, "r2SCAN": -0.22, "r2SCAN_in_the_large_cell": -0.19}, "below_conduction_band_in_HSE06_eV": 8.77}, {"transition": "(0/-1)", "above_valence_band_eV": {"HSE06": 1.2, "PBE0": 1.6, "r2SCAN": 0.35, "r2SCAN_in_the_large_cell": 0.33}, "below_conduction_band_in_HSE06_eV": 8.25}]}, "O_F": {"stable_charges_in_HSE06": [2, 1, 0, -1], "charge_transition_levels": [{"transition": "(+2/+1)", "above_valence_band_eV": {"HSE06": 0.86, "PBE0": 1.25, "r2SCAN": -0.09, "r2SCAN_in_the_large_cell": -0.06}, "below_conduction_band_in_HSE06_eV": 8.59}, {"transition": "(+1/0)", "above_valence_band_eV": {"HSE06": 2.19, "PBE0": 2.58, "r2SCAN": 0.97, "r2SCAN_in_the_large_cell": 0.96}, "below_conduction_band_in_HSE06_eV": 7.27}, {"transition": "(0/-1)", "above_valence_band_eV": {"HSE06": 4.19, "PBE0": 4.6, "r2SCAN": 3.07, "r2SCAN_in_the_large_cell": 3.07}, "below_conduction_band_in_HSE06_eV": 5.26}]}}, "states": [{"method": "HSE06", "charge": 2, "stable_for_fermi_levels_eV": [0.0, 0.78], "net_spin_μB": 0, "structure": "One O lies between the sites, with 2 F at 1.39 to 1.41 Å and 1 Na at 2.31 Å. One Na lies 0.82 Å from an 8-fold site of Ca, with 5 F at 2.09 to 2.47 Å, 1 O at 2.31 Å and 2 Ca at 3.30 to 3.31 Å. A 4-fold site of F is empty, 1.85 Å from the O and 2.92 Å from the Na. Those two atoms are 2.31 Å apart. Of the host's other atoms, these have drawn apart: Ca–F from 2.35 to 3.12 Å and Ca–F from 2.35 to 3.11 Å.", "energy_eV": {"HSE06": 579.245}, "of_which_Kumagai_Oba_correction_eV": 0.738, "nearest_atoms": ["O 0.79 -0.21 -0.58", "Na -1.48 -0.63 -0.35", "F 0.59 -1.11 -1.62", "F 0.60 1.02 -1.24", "F -2.19 -2.02 1.05", "F -1.98 0.91 1.02", "F -2.06 -2.02 -1.87", "F -2.01 0.86 -1.87", "F 0.74 -1.88 0.93", "F 3.09 0.87 0.92", "F 0.67 0.84 3.36", "F 0.72 3.31 0.93", "Ca -0.79 2.29 2.39", "Ca 2.12 -0.64 2.40", "Ca 2.32 2.50 -0.44", "F 3.27 0.93 -1.85", "F 3.22 -1.84 -1.79", "Ca 2.29 -0.49 -3.38"], "next_state_found": {"method": "HSE06", "higher_by_eV": {"HSE06": 0.04}, "net_spin_μB": 0, "structure": "One F lies between the sites, with 1 O at 1.38 Å, 3 F at 2.17 to 2.78 Å, 1 Na at 2.33 Å and 1 Ca at 2.49 Å. One Na lies 0.68 Å from an 8-fold site of Ca, with 7 F at 2.09 to 2.44 Å and 1 O at 2.75 Å. One F lies between the sites, with 1 O at 1.38 Å, 3 F at 2.17 to 2.78 Å, 1 Na at 2.34 Å and 1 Ca at 2.49 Å. One O lies on a 4-fold site of F, with 2 F at 1.38 Å, 3 Ca at 2.67 to 2.77 Å and 1 Na at 2.75 Å. A 4-fold site of F is empty, 3.14 Å from the F, 2.77 Å from the Na and 1.25 Å from the F. A 4-fold site of F is empty, 1.24 Å from the F, 2.78 Å from the Na and 3.15 Å from the F. The two empty sites are 3.85 Å apart."}}, {"method": "HSE06", "charge": 1, "stable_for_fermi_levels_eV": [0.78, 1.78], "net_spin_μB": 1, "structure": "One F lies between the sites, with 1 O at 1.37 Å, 1 Na at 2.33 Å, 1 Ca at 2.41 Å and 7 F at 2.72 to 3.10 Å. One Na lies 0.51 Å from an 8-fold site of Ca, with 7 F at 2.15 to 2.49 Å and 1 O at 2.39 Å. One O lies 0.50 Å from a 4-fold site of F, with 1 F at 1.37 Å, 1 Na at 2.39 Å and 2 Ca at 2.53 to 2.80 Å. A 4-fold site of F is empty, 1.24 Å from the F, 2.75 Å from the Na and 2.59 Å from the O. Its largest moments, in μB, are 0.71 on O and 0.21 on F.", "energy_eV": {"HSE06": 580.02}, "of_which_Kumagai_Oba_correction_eV": 0.145, "nearest_atoms": ["F 0.54 -0.05 0.34", "Na -1.33 0.03 -1.05", "O 0.33 1.28 0.13", "F 0.46 1.48 -1.98", "F -2.40 -1.36 -2.29", "F -2.36 1.52 -2.27", "F -2.16 -1.34 0.58", "Ca 2.09 0.11 2.17", "F -2.30 1.50 0.61", "F 0.47 -3.70 0.58", "F 0.46 -1.33 -2.06", "F 0.52 -1.28 3.05", "Ca -1.01 -2.71 2.00", "Ca 1.89 -2.70 -0.90", "Ca 1.96 2.94 -0.85", "F 3.01 -1.28 0.62", "F 0.47 3.94 0.57", "Ca -1.03 2.88 1.98", "F 3.11 1.49 0.65", "F 0.50 1.46 3.04"], "next_state_found": {"method": "HSE06", "higher_by_eV": {"HSE06": 0.05}, "net_spin_μB": 1, "structure": "One O lies 0.97 Å from a 4-fold site of F, with 1 F at 1.34 Å, 1 Na at 2.27 Å and 1 Ca at 2.54 Å. One Na lies 0.54 Å from an 8-fold site of Ca, with 7 F at 2.15 to 2.52 Å and 1 O at 2.27 Å. Those two atoms are 2.27 Å apart. Its largest moments, in μB, are 0.81 on O and 0.12 on F."}}, {"method": "HSE06", "charge": 0, "stable_for_fermi_levels_eV": [1.78, 2.99], "net_spin_μB": 0, "structure": "One F lies between the sites, with 1 O at 1.45 Å, 1 Na at 2.17 Å, 1 Ca at 2.30 Å and 4 F at 2.89 to 2.93 Å. One Na lies 0.39 Å from an 8-fold site of Ca, with 7 F at 2.17 to 2.47 Å and 1 O at 2.71 Å. One O lies on a 4-fold site of F, with 1 F at 1.45 Å, 3 Ca at 2.40 to 2.41 Å and 1 Na at 2.71 Å. A 4-fold site of F is empty, 1.26 Å from the F, 2.72 Å from the Na and 2.69 Å from the O.", "energy_eV": {"HSE06": 581.801}, "of_which_Kumagai_Oba_correction_eV": 0, "nearest_atoms": ["F 0.31 -0.33 -0.09", "Na -1.21 1.22 0.09", "O 0.48 -0.48 1.35", "F -2.42 2.43 1.47", "F -2.40 2.40 -1.39", "Ca 1.94 -1.94 0.12", "Ca -1.00 -1.79 2.70", "Ca 1.79 1.01 2.71", "F -2.37 -0.42 1.42", "F 0.43 2.38 1.43", "F 0.42 -0.41 -3.78", "F 0.44 2.24 -1.40", "F -2.25 -0.44 -1.42", "Ca 1.84 1.05 -2.75", "Ca -1.05 -1.85 -2.75", "F 2.95 -0.44 -1.35", "F 0.45 -2.96 -1.36", "F 0.43 -0.42 3.96", "F 3.21 -0.45 1.39", "F 0.45 -3.22 1.37"], "next_state_found": {"method": "HSE06", "higher_by_eV": {"HSE06": 0.22}, "net_spin_μB": 0, "structure": "One F lies between the sites, with 1 O at 1.47 Å, 2 Ca at 2.26 Å and 4 F at 2.82 to 2.83 Å. One O lies on a 4-fold site of F, with 1 F at 1.47 Å and 4 Ca at 2.49 to 2.52 Å. One Na lies on an 8-fold site of Ca, with 7 F at 2.31 to 2.47 Å. A 4-fold site of F is empty, 1.07 Å from the F, 2.53 Å from the O and 2.52 Å from the Na."}}, {"method": "HSE06", "charge": -1, "stable_for_fermi_levels_eV": [2.99, 5.25], "net_spin_μB": 1, "structure": "One Na lies on an 8-fold site of Ca, with 7 F at 2.36 to 2.47 Å and 1 O at 2.57 Å. One O lies on a 4-fold site of F, with 3 Ca at 2.32 to 2.33 Å, 1 Na at 2.57 Å and 6 F at 2.70 to 2.83 Å. Those two atoms are 2.57 Å apart. Its largest moments, in μB, are 0.95 on O.", "energy_eV": {"HSE06": 584.793}, "of_which_Kumagai_Oba_correction_eV": 0.321, "nearest_atoms": ["Na -0.74 0.74 -0.74", "O 0.74 -0.74 0.74", "Ca 2.02 -2.02 -0.72", "Ca 2.02 0.72 2.02", "Ca -0.72 -2.02 2.02", "F -2.11 2.11 -2.10", "F -2.10 -0.71 -2.09", "F 0.71 2.10 -2.10", "F -2.11 2.11 0.72", "F 0.71 2.09 0.71", "F -2.09 -0.70 0.72", "F 0.71 -0.71 -2.09", "F 0.68 -3.44 0.68", "F 0.68 -0.68 3.44", "F 3.45 -0.68 0.68"]}, {"method": "HSE06", "charge": -2, "stable_for_fermi_levels_eV": [5.25, 9.45], "net_spin_μB": 0, "structure": "One Na lies on an 8-fold site of Ca, with 1 O at 2.31 Å and 7 F at 2.46 to 2.60 Å. One O lies on a 4-fold site of F, with 3 Ca at 2.14 Å and 1 Na at 2.31 Å. Those two atoms are 2.31 Å apart.", "energy_eV": {"HSE06": 590.046}, "of_which_Kumagai_Oba_correction_eV": 1.126, "nearest_atoms": ["Na -0.67 0.67 -0.66", "O 0.67 -0.67 0.66", "Ca 1.86 -1.85 -0.67", "Ca -0.67 -1.85 1.85", "Ca 1.85 0.67 1.85", "F 0.65 2.27 0.65", "F -2.27 -0.64 0.66", "F 0.66 -0.65 -2.27", "F -2.18 -0.66 -2.16", "F 0.67 2.17 -2.18", "F -2.18 2.18 0.67", "F -2.17 2.17 -2.16", "F 0.60 -3.47 0.60", "F 0.59 -0.59 3.47", "F 3.48 -0.60 0.59"]}], "search": {"charges_tried": [-4, -3, -2, -1, 0, 1, 2], "r2SCAN_relaxations_in_the_small_cell": 453, "r2SCAN_relaxations_in_the_main_cell": 51, "HSE06_relaxations": 29}, "host_crystal": {"lattice": "relaxed in r²SCAN", "primitive_cell_Å": ["2.7193 -2.7193 0.0000", "-2.7193 0.0000 -2.7193", "2.7193 2.7193 0.0000"], "atoms_Å": ["Ca 0.0000 0.0000 0.0000", "F 1.3596 -1.3596 -1.3596", "F 1.3596 1.3596 -1.3596"], "static_permittivity_in_r2SCAN_xx_yy_zz": [7.2, 7.2, 7.2], "supercells": {"small": {"atoms": 72, "nearest_image_Å": 10.2}, "main": {"atoms": 120, "nearest_image_Å": 12.8, "matrix": [[-4, -3, -1], [-2, 2, 1], [-2, -3, -4]], "k_point": [0.23, -0.23, 0.25]}, "large": {"atoms": 240, "nearest_image_Å": 16.3}}}, "notes_on_the_results": {"notes_with_values_in_HSE06_unless_they_name_another_method": ["Na_Ca–O_F(+1) has more of the host's atoms off their sites than at -2, so its further carriers may be held by the rearranged host as much as by the defect.", "Na_Ca–O_F(0) has more of the host's atoms off their sites than at -2, so its further carriers may be held by the rearranged host as much as by the defect.", "O_F(+2) has more of the host's atoms off their sites than at -1, so its further carriers may be held by the rearranged host as much as by the defect.", "O_F(+1) has more of the host's atoms off their sites than at -1, so its further carriers may be held by the rearranged host as much as by the defect.", "In HSE06 the host traps a hole by itself, 0.40 eV from the band's edge, so a further one that a defect holds no more than 0.05 eV deeper isn't counted."]}, "run_times": ["search of many r²SCAN relaxations, four at a time, in the small cell, 9 runs (72 atoms): 618 to 1,630 s each on 16 vCPUs (AMD EPYC).", "r²SCAN relaxation, in the main cell, 53 runs: 36 to 279 s each on 8 vCPUs (AMD EPYC, Intel Xeon).", "HSE06 band edges, in the primitive cell (3 atoms): 7 s on 32 vCPUs (AMD EPYC).", "r²SCAN band edges, in the primitive cell, 2 runs (3 atoms): 5 to 17 s each on 32 vCPUs (AMD EPYC).", "HSE06 relaxation, in the main cell, 30 runs: 5 to 22 s each on one H100.", "r²SCAN relaxation, in the large cell, 6 runs: 4 to 8 s each on one H100.", "PBE0 relaxation, in the main cell, 6 runs: 5 to 8 s each on one H100.", "PBE0 band edges, in the primitive cell (3 atoms): 6 s on 32 vCPUs (AMD EPYC)."]}